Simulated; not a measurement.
{"formula": "BaMg2In3", "space_group": "P6_3/mmc", "property": "optical response and colour of a metal", "method": {"name": "r²SCAN", "program": "dft", "known_error": "In our tests on 21 metals, its reflectance near 633 nm missed the measured one by 4 percentage points in the median, but by 19 to 28 in copper, TiN and AuAl₂, and in an earlier test by 38 in VN."}, "notes": ["The spectrum is that of independent particles, without local fields or spin–orbit coupling. The free electrons' damping isn't calculated, but taken as 0.1 eV. The transitions between bands are smeared by 0.1 eV, and their lifetimes, which would smooth peaks and dips, are left out.", "A reflectance is a flat surface's at normal incidence, and the colour is that of its mirror reflection in daylight. They and ε are means over polarisations. The film is free-standing and has that mean ε, and the sunlight is AM1.5G. The sphere is far smaller than the wavelength, and a value for a range is a mean over photon energy.", "The lowest plasmon is taken as the first energy at which ε₁ rises through zero with an ε₂ under 2, or under 5 if that zero is sharp. The strongest peak of energy loss can lie far higher. Over 8 eV ε₁ often grazes zero, so the plasmon can be many eV wide, and another zero could have counted. Its energy hasn't been tested against measurement."], "structure": {"cell": {"a": 4.981, "c": 16.317}, "sites": [["Ba", "2b", 0, 0, 0.25], ["Mg", "4f", "1/3", "2/3", 0.0735], ["In", "2a", 0, 0, 0], ["In", "4f", "1/3", "2/3", 0.6196]], "relaxed_in": "r²SCAN", "starting_structure": "a calculated one from the Alexandria database"}, "values": {"unscreened_plasma_energy_of_free_electrons_eV": 4.46, "least_unscreened_plasma_energy_over_polarisations_eV": 3.55, "polarisation_of_plasmon_and_onset": "across c", "lowest_plasmon_eV": 10.33, "interband_onset_eV": null, "reflectance_percent": {"450 nm": 66, "550 nm": 69, "633 nm": 71, "650 nm": 71}, "permittivity_at_633_nm": {"ε1": -13, "ε2": 16}, "interband_ε2": {"0.5 eV": 99, "0.75 eV": 53, "1 eV": 46, "1.25 eV": 32, "1.5 eV": 23, "2 eV": 15, "3 eV": 8.7, "5 eV": 3.0}, "plasmonic_quality_−ε1/ε2_at_633_nm": 0.85, "colour_CIELAB": {"L*": 86, "a*": 0, "b*": 3, "C*": 3}, "sunlight_absorbed_by_an_opaque_piece_percent": 28, "daylight_through_a_10_nm_film_percent": 28, "width_of_hyperbolic_range_eV": 0.0, "absorption_of_a_small_sphere_in_water_um2_per_um3": {"400 to 700 nm": 17, "700 to 1350 nm": 3.7}, "mean_interband_ε2_from_800_to_2500_nm": 46}, "ground_state": {"method": "r²SCAN", "program": "dft", "energy_above_hull_meV_per_atom": 120, "magnetic_order": "none"}, "notes_on_the_results": {"notes": ["The free electrons' plasma energy is 4.46 eV (4.9 across c and 3.6 along c). The plasmon is given for light polarised across c, where the crystal conducts best. With the transitions between bands, the lowest plasmon lies at 10.33 eV, where that polarisation's ε₁ rises through zero and ε₂, with the free electrons' part, is 0.26.", "For light polarised across c, the ε₂ of the transitions between bands is already over 1 at 0.3 eV, the lowest energy that is looked at, so no onset is given. A clear window, in which it stays under 1 just above the plasmon, is looked for only where the plasmon lies under 5 eV.", "At 633 nm, by axis, ε is −19 + 13i across c and −1.5 + 20i along c. Depending on the polarisation, it reflects 79% across c and 55% along c, a contrast of 23 points by the unrounded values.", "The absorption of a small sphere of it in water has no strong, clear peak between 0.5 and 5 eV, but rises to 165 μm² per μm³ by 5 eV. The sphere's plasmon needs ε₁ near −3.5 and a small ε₂.", "From 0.79 eV to 0.98 eV, ε₁ is negative for one polarisation and positive for another. But to count as hyperbolic it has to be larger in size than ε₂ in both, and no such range is 0.05 eV wide. Within that stretch it comes nearest at 0.88 eV, where ε is −52 + 55i across c and 5.7 + 40i along c."]}, "run_times": {"this_property": ["r²SCAN single point with independent-particle optics (12 atoms, 243 k-points, 175 bands, k·p interpolation between the k-points): 3.1 min on 4 vCPUs (Intel Xeon)."]}}